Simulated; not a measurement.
{"formula": "Ta7Nb2", "space_group": "P-3m1", "property": "electric field gradients and quadrupole couplings", "method": {"name": "r²SCAN", "program": "dft", "known_error": "In our tests on 74 crystals, 83 quadrupole couplings of various elements lay typically 10% from the measured ones, and within 25% four times in five, though small ones can be far off."}, "notes": ["The gradients are for atoms at rest. Vzz is the tensor's principal value of largest size. A coupling is the size of eQVzz/h, for the isotope's tabulated quadrupole moment Q (Stone, IAEA, INDC(NDS)-0833, 2021). A site's number counts its element's sites in the structure's order.", "Spin–orbit coupling is left out, which can move the gradients at and beside Ta. In our tests it moved some heavy elements' by next to nothing, and Bi's in Bi₂Se₃ by over half."], "caution": "Some of these results are doubtful; see the notes after them.", "structure": {"cell": {"a": 4.681, "c": 8.559}, "sites": [["Ta", "1a", 0, 0, 0], ["Ta", "2c", 0, 0, 0.3338], ["Ta", "2d", "1/3", "2/3", 0.1137], ["Ta", "2d", "1/3", "2/3", 0.4494], ["Nb", "2d", "1/3", "2/3", 0.781]], "relaxed_in": "r²SCAN", "starting_structure": "a guess, made by putting other elements into another crystal's structure, and relaxing or resizing it with learned potentials"}, "values": {"sites": {"Ta1": {"Vzz_1e21_V_per_m2": -0.58, "asymmetry": 0.0, "isotope": "181Ta", "quadrupole_coupling_size_MHz": 44.5, "highest_NQR_line_MHz": 9.53}, "Ta2": {"Vzz_1e21_V_per_m2": -1.83, "asymmetry": 0.0, "isotope": "181Ta", "quadrupole_coupling_size_MHz": 141, "highest_NQR_line_MHz": 30.1}, "Ta3": {"Vzz_1e21_V_per_m2": 0.88, "asymmetry": 0.0, "isotope": "181Ta", "quadrupole_coupling_size_MHz": 67.2, "highest_NQR_line_MHz": 14.4}, "Ta4": {"Vzz_1e21_V_per_m2": 3.03, "asymmetry": 0.0, "isotope": "181Ta", "quadrupole_coupling_size_MHz": 232, "highest_NQR_line_MHz": 49.7}, "Nb": {"Vzz_1e21_V_per_m2": 0.49, "asymmetry": 0.0, "Vzz_axis": "along c (towards a neighbouring Ta)", "isotope": "93Nb", "quadrupole_coupling_size_MHz": 3.79, "highest_NQR_line_MHz": 0.632}}}, "ground_state": {"method": "r²SCAN", "program": "dft", "energy_above_hull_meV_per_atom": 9, "magnetic_order": "none"}, "notes_on_the_results": {"notes": ["At Nb, a coarser mesh of k-points changes the gradient by 9%.", "By Löwdin's projections, Nb's d orbitals hold 4.43 electrons, and dxy + dx²−y² − (dxz + dyz)/2 − dz² is −0.02, with z along the axis of Vzz. These counts move charge from anions to cations, so they compare only between sites with like neighbours, and to about 0.03 electron. A positive imbalance makes Vzz more positive, but uneven p orbitals, which aren't counted, often outweigh it.", "At Ta1, Ta2, Ta3 and Ta4, a coarser mesh of k-points may change the gradient by up to a quarter, or by 0.04 × 10²¹ V/m² where it is small."]}, "run_times": {"this_property": ["r²SCAN single point with electric field gradients, 2 runs (9 atoms): 9 s (1,536 k-points) and 16 s (3,000 k-points) on 16 vCPUs (AMD EPYC).", "r²SCAN single point (9 atoms, 648 k-points): 21 s on 4 vCPUs (AMD EPYC).", "Together these used 8.1 vCPU-minutes."]}}